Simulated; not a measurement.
{"formula": "RhZn3", "space_group": "I4/mmm", "property": "plasma frequency and Fermi velocity", "method": {"name": "r²SCAN", "program": "The DFT code and BoltzTraP2 26.3.1", "known_error": "In our tests on 28 metals, its plasma frequencies missed the measured ones by 13% in the median and were mostly too high, most of all in the magnets Fe and FeSn, at 1.7 and 2.6 times the measured."}, "notes": ["BoltzTraP2 interpolated the bands from 180 irreducible k-points. The sums over the Fermi surface are at 300 K, without spin–orbit coupling. The plasma frequency is Drude's, unscreened. All electrons are taken to have one mean free path λ, which isn't calculated. Correlations that make electrons heavier are left out."], "values": {"plasma_frequency_eV": 4.95, "rms_fermi_velocity_1e5_m_per_s": 6.19, "resistivity_times_mean_free_path_1e-16_ohm_m2": 13.4, "lowest_plasma_frequency_eV": 4.33, "highest_plasma_frequency_eV": 5.24, "resistivity_times_mean_free_path_along_best_axis_1e-16_ohm_m2": 12.0, "resistivity_times_mean_free_path_along_worst_axis_1e-16_ohm_m2": 17.6}, "structure": {"cell": {"a": 3.735, "c": 15.408}, "sites": [["Rh", "4e", 0, 0, 0.121], ["Zn", "4c", 0, 0.5, 0], ["Zn", "4d", 0, 0.5, 0.25], ["Zn", "4e", 0, 0, 0.3727]], "relaxed_in": "r²SCAN", "starting_structure": "a calculated one from the Alexandria database"}, "ground_state": {"method": "r²SCAN", "program": "dft", "energy_above_hull_meV_per_atom": 0, "magnetic_order": "none"}, "notes_on_the_results": {"notes": ["The plasma frequency is 5.24 eV in the ab plane and 4.33 along c, with a root mean square of 4.95. On their own k-mesh, these sums have 0.33 states per eV and atom at the Fermi level.", "The resistivity times λ is 12.0 × 10⁻¹⁶ Ω m² in the ab plane and 17.6 along c, with a harmonic mean of 13.4."]}, "run_times": {"this_property": ["r²SCAN single point with band energies, 2 runs (8 atoms, 512 k-points): 16 s (bands at 72 k-points) and 21 s (bands at 180 k-points) on 4 vCPUs (AMD EPYC).", "r²SCAN single point with band energies (8 atoms, 512 k-points, bands at 320 k-points): 10 s on 16 vCPUs (AMD EPYC).", "BoltzTraP2, band interpolation and Boltzmann transport, 2 runs (8 atoms, 5 bands): 11 s (72 irreducible k-points) and 11 s (180 irreducible k-points) on 4 vCPUs (AMD EPYC).", "Together these used 6.6 vCPU-minutes."]}}